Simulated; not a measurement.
{"step": "MoCl5* → MoCl4* + Cl*", "covered_by": "Cl*, 6 in the cell, or 5.3 a nm²", "face": "Mo(110)", "about": "Part of a network of reactions for the thermal atomic layer deposition of Mo on itself. The slab was cut from the crystal at rev-vdW-DF2's lattice (a = 3.149 Å), and is 6.7 Å thick, with its lowest 50% of atoms held. In rev-vdW-DF2's tests of this slab with Cl, CO and an adatom, a finer k-mesh than the energies' moved an energy of adsorption by up to 0.03 eV (1.5%), a wider cell (where the site was the same) by 0.02 eV (0.8%), and more held layers by 0.02 eV (0.9%), where the percentages are of those energies' mean size. ", "method": "Plane-wave PAW DFT in our DFT code. rev-vdW-DF2 made the structures and vibrations, from starts that learned potentials proposed, and r²SCAN+rVV10, optB88-vdW and RPBE are single points on those structures. optB88-vdW is close kin to rev-vdW-DF2, so their agreement shows little. RPBE has no dispersion, so it binds large fragments too weakly, to the slab and to each other. A star marks what is adsorbed. Energies are electronic, with no zero-point energy unless they say so. PET-MAD ran with D3 dispersion. The slab is Mo64, with its lowest 32 atoms held, in a cell of 1.12 nm² by 25 Å, with a dipole correction. Its k-mesh is 2×2 shifted for structures and 3×3 for energies, which are extrapolated from a Gaussian smearing of 0.2 eV. Each energy had a search for lower electronic states. rev-vdW-DF2's also tested for a magnet, and the other methods have spin only where it found one. In a bond or a structure the slab's atoms are marked (s) and the layer's (l), and z is from the slab's highest atom under the layer alone. Atoms count as bonded within 1.22 times the sum of their covalent radii plus 0.1 Å, and hollows of different stacking aren't told apart. Wavenumbers are with the slab held still, so by the reduced mass the stretch of a bond to one of its atoms is too low, by up to about half where that atom is much the lighter. The layer is held still too, so the stretch of a heavy atom's bond to one of its light atoms can be several times too low. The layer's copies are spectators, and whatever the equation names is added to them. Every structure has that same count, which stay whole on the slab but are arranged anew, and its energy is taken against the layer alone, as its own search arranged it, which needn't be the lowest way. What is added can squeeze the spectators into the rest of a small cell, which can cost more than on a wide face at this coverage. Only a metal atom that is added, bare or in a complex, may bond to spectators, and not if one of its ligands is their like. Any other bond to one counts as another species, and so as another step. Whether such a layer would form, or last at a process's temperature, isn't tested here. Each reactant and product is at its lowest found, in a cell of its own with the whole layer. But MoCl5* was sought by landing the free molecule, so a lower form may lie behind a barrier. A path may pass through such a form, and the values still count from the given one.", "the_layer_alone_in_rev-vdW-DF2": {"copies_by_their_bonds": {"Cl to 3 Mo": 6}}, "search": "The learned potential PET-MAD began 18 scans and 40 guesses with the bonds half made, tried tops in 32 further arrangements of the spectators, and refined the lowest. DFT tried 3 of its lowest paths, and a lower one may exist. Moves between sites, of the spectators too, are taken to be faster than the step.", "known_errors": ["Against 15 barriers of small molecules on Ru, Rh, Ir and NiAl, derived from measurements (three are those of functionals that match molecular beams, one of them RPBE), the mean absolute error was 0.41 eV (46% of the mean size) in rev-vdW-DF2, 0.50 (55%) in r²SCAN+rVV10, 0.35 (39%) in optB88-vdW and 0.16 (18%) in RPBE. On average rev-vdW-DF2 put the 7 from the gas 0.56 eV (77%) too low, the 5 splittings on the surface 0.29 eV (31%) too low and the 3 recombinations 0.28 eV (22%) too high. In rev-vdW-DF2, 29 differences between them of over 0.2 eV (0.87 on average) were 58% off, and 86% had the right sign. So rev-vdW-DF2 missed our pass mark (0.2 eV and 25%, with differences under 50% off and 85% right in sign). RPBE met it. Trends between faces are barely tested. No measured case had a halogen, a precursor or a large ligand, or was on Mo or a silicide.", "In all 26 whole reactions that were checked against tabulated enthalpies (of metal halides, carbonyls and RuO₄), all four methods put the way from the gaseous precursor to the film too far uphill, by a mean 1.6 to 1.9 eV a molecule (47% to 57% of the mean size). Their spread doesn't show this error, and how it's shared among the steps is unknown.", "That check is of clean faces. Among spectators only two values were checked, water's binding among O on Ru and CO's barrier to burning among O on Rh (with 0.44 of a layer, against the measured 0.5), and the mean absolute error was 0.18 eV (20% of the mean size) in rev-vdW-DF2, 0.33 (37%) in r²SCAN+rVV10, 0.18 (21%) in optB88-vdW and 0.27 (30%) in RPBE. These are too few for a pass.", "A lower arrangement may exist. A fragment that is no step's reactant has seldom had such a start.", "Of 161 random states and tops on covered faces, a search twice as long from another seed found one lower by over 0.1 eV for 29 (18%), by 1.12 eV at most, and only a higher one for 25. It found one for 1 of the 2 that had none.", "In 14 random cases with no spin in the narrower cells, VASP's r²SCAN+rVV10 gave the saddles' heights over their two ends within 0.008 eV of this program's on average (1.0% of their mean size), and 0.04 eV at worst."], "outcome": "The top is a saddle that was converged on DFT's forces, with a negative curvature along its mode. DFT relaxations from its two sides gave the structures before and after it. Those could stop at 0.05 eV/Å, so either may be a shelf and no true minimum.", "top_above_the_reactants_eV": {"covered": {"rev-vdW-DF2": 0.25, "r²SCAN+rVV10": 0.41, "optB88-vdW": 0.28, "RPBE": 0.36, "range": "0.16 eV, 49% of their mean size (0.16 eV without RPBE)"}}, "top_above_the_free_molecule_eV": {"covered": {"rev-vdW-DF2": -4.35, "r²SCAN+rVV10": -4.71, "optB88-vdW": -4.17, "RPBE": -1.51, "range": "3.20 eV, 87% of their mean size (0.54 eV without RPBE)", "signs": "agree"}}, "top_above_the_products_eV": {"covered": {"rev-vdW-DF2": 1.26, "r²SCAN+rVV10": 1.56, "optB88-vdW": 1.4, "RPBE": 1.3, "range": "0.30 eV, 22% of their mean size (0.30 eV without RPBE)"}}, "reaction_energy_eV": {"covered": {"rev-vdW-DF2": -1.01, "r²SCAN+rVV10": -1.15, "optB88-vdW": -1.12, "RPBE": -0.95, "range": "0.20 eV, 19% of their mean size (0.14 eV without RPBE)", "signs": "agree"}, "clean": {"rev-vdW-DF2": -1.35, "r²SCAN+rVV10": -1.32, "optB88-vdW": -1.41, "RPBE": -1.34}}, "rates": {"about": "By transition-state theory, at kT/h over the highest in free energy of the top and the two sides, with no tunnelling, diffusion or count of equivalent paths. Where two fragments meet, a constant is per site, and is to be multiplied by both coverages. The adsorbate's atoms vibrate harmonically on a rigid slab, with imaginary modes and those under 50 cm⁻¹ raised to that, which understates the entropy of what is loosely bound. They leave out the layer's own vibrations and the entropy of its arrangements.", "°C": [200, 300, 400], "forward": {"rev-vdW-DF2_zero_point_change_to_the_top_eV": 0.0, "rev-vdW-DF2_prefactor_over_the_top_at_300_°C_per_s": "1.8e+12", "log10_rate_constant_per_s": {"rev-vdW-DF2": [9.6, 10.1, 10.4], "r²SCAN+rVV10": [7.9, 8.7, 9.2], "optB88-vdW": [9.3, 9.8, 10.2], "RPBE": [8.5, 9.2, 9.6], "range": [1.7, 1.4, 1.2], "range_without_RPBE": [1.7, 1.4, 1.2]}}, "backward": {"rev-vdW-DF2_zero_point_change_to_the_top_eV": 0.0, "rev-vdW-DF2_prefactor_over_the_top_at_300_°C_per_s": "1.4e+12", "log10_rate_constant_per_s": {"rev-vdW-DF2": [-1.3, 1.1, 2.7], "r²SCAN+rVV10": [-4.6, -1.7, 0.4], "optB88-vdW": [-2.8, -0.2, 1.6], "RPBE": [-1.8, 0.6, 2.3], "range": [3.3, 2.8, 2.3], "range_without_RPBE": [3.3, 2.8, 2.3]}}, "from_the_gas": {"about": "Of an ideal gas that is trapped at every collision, and then either leaves or takes this step, on 15 sites a nm². It assumes a free way to where the path begins, which may be a ready hole in the layer, so the real chance may be orders of magnitude lower.", "collisions_per_site_and_s_at_10_Pa": [4900.0, 4400.0, 4100.0], "log10_chance_per_collision_if_the_way_in_is_free": {"rev-vdW-DF2": [0.0, 0.0, 0.0], "r²SCAN+rVV10": [0.0, 0.0, 0.0], "optB88-vdW": [0.0, 0.0, 0.0], "RPBE": [0.0, 0.0, 0.0], "range": [0.0, 0.0, 0.0], "range_without_RPBE": [0.0, 0.0, 0.0]}}}, "in_rev-vdW-DF2": {"apart": {"MoCl5*": "Mo to 4 Mo; Cl to 1 Mo (×2); Cl to 2 Mo (×2)", "MoCl4*": "Mo to 5 Mo; Cl to 1 Mo (×4)", "Cl*": "Cl to 3 Mo"}, "along_the_path": {"before": {"eV_against_the_top_on_the_structures_mesh": -0.14, "parting_Mo1–Cl5_Å": 2.48, "bonded": "Mo to 4 Mo; Cl to 1 Mo (×3); Cl to 2 Mo"}, "top": {"eV_against_the_top_on_the_structures_mesh": 0.0, "parting_Mo1–Cl5_Å": 3.19, "bonded": "Mo to 4 Mo; Cl to 1 Mo (×2); Cl to 2 Mo (×2)"}, "after": {"eV_against_the_top_on_the_structures_mesh": -0.08, "parting_Mo1–Cl5_Å": 3.49, "bonded": "Mo to 4 Mo; Cl to 1 Mo (×2); Cl to 2 Mo; Cl to 3 Mo"}}, "at_the_top": {"bonds_to_the_slab_Å": {"Mo1–Mo(s)": [2.57, 2.79, 2.95, 3.07], "Cl2–Mo(s)": [2.49], "Cl3–Mo(s)": [2.48], "Cl4–Mo(s)": [2.54, 2.56], "Cl5–Mo(s)": [2.44, 2.54]}, "own_bonds_Å": {"Mo1–Cl2": 2.37, "Mo1–Cl3": 2.42, "Mo1–Cl4": 2.48, "Mo1–Cl6": 2.35}, "bader_charge_e": -1.59, "bader_charges_e": {"Mo1": 1.04, "Cl2": -0.5, "Cl3": -0.52, "Cl4": -0.53, "Cl5": -0.55, "Cl6": -0.53}, "work_function_eV": {"the_layer_alone": 4.61, "with_it": 5.31}, "wavenumbers_cm-1": "25i 66 83 97 109 131 142 159 168 194 199 207 232 264 273 304 324 345", "to_the_nearest_spectators_Å": ["Cl2–Cl(l) 3.05", "Cl4–Cl(l) 3.06", "Cl4–Cl(l) 3.12"], "structure_Å": "Mo1 0.00 0.00 2.06; Cl2 -1.56 1.74 2.46; Cl3 1.73 1.67 2.33; Cl4 -2.12 -1.28 2.13; Cl5 2.51 -1.96 1.99; Cl6 0.30 -0.77 4.26; Mo(s) 1.74 -1.00 -0.11; Mo(s) 0.97 1.57 -0.03; Mo(s) -0.90 -1.09 -0.09; Mo(s) -1.68 1.51 -0.02; Mo(s) -3.57 -1.04 0.04; Mo(s) 2.60 -3.55 0.01; Cl(l) -4.17 3.17 1.80; Cl(l) -1.57 -4.28 1.79; Cl(l) -5.11 -2.12 1.90"}}, "notes": ["The clean face's top is no saddle.", "Where a top lies below the reactants or the products, the barrier is only the rise to the higher of those."], "doubts": ["The barrier to getting through the layer from the gas has no estimate here, and may be what limits this step.", "Some of these results are doubtful; see the notes after them."], "notes_on_the_results": {"doubts": ["On PET-MAD 10 of 56 starts of MoCl5* broke up, so it may split where it reaches the slab, as most of those starts put it in a ready hole in the layer. Its state is only the lowest that stayed whole.", "In rev-vdW-DF2 2 of 4 starts of MoCl5* on the clean face didn't stay as they were. The lowest of those became MoCl* + 4 Cl*, 1.61 eV below the given state, which may be short-lived.", "On PET-MAD 62 of 64 starts of MoCl5* on the clean face broke up, so it may split as it lands. Its state is only the lowest that stayed whole.", "On PET-MAD 9 of 56 starts of MoCl4* broke up, so it may split where it reaches the slab, as most of those starts put it in a ready hole in the layer. Its state is only the lowest that stayed whole.", "In rev-vdW-DF2 4 of 5 starts of MoCl4* on the clean face didn't stay as they were. The lowest of those became MoCl2* + 2 Cl*, 0.98 eV below the given state, which may be short-lived.", "On PET-MAD 63 of 64 starts of MoCl4* on the clean face broke up, so it may split as it lands. Its state is only the lowest that stayed whole.", "In rev-vdW-DF2 the minimum just after the top is shallow, and lies about 1.17 eV above the products' own states. The way on from there wasn't followed, so the barrier may be too low."]}, "run_times": ["a search for a fragment's layers with the learned potential PET-MAD (80 atoms): 1,005 s on 16 vCPUs (AMD EPYC).", "anneals by molecular dynamics, and relaxations with a learned potential, and not DFT (70 atoms): 75 s on one shared H100.", "relaxations with a learned potential, and not DFT (70 atoms): 1 s on one shared H100.", "rev-vdW-DF2 relaxation of a slab in our DFT code, 5 runs (70 atoms): 36 to 157 s each on 16 vCPUs (AMD EPYC).", "rev-vdW-DF2 single point on a slab in our DFT code, with a search for lower electronic states, 4 runs (70 to 76 atoms): 19 to 273 s each on 16 vCPUs (AMD EPYC).", "a search for a fragment's poses with the learned potential PET-MAD (70 atoms): 334 s on 16 vCPUs (AMD EPYC).", "a search for a step's saddles with the learned potential PET-MAD, 2 runs (70 to 76 atoms): 473 to 656 s each on 16 vCPUs (AMD EPYC).", "a search for a fragment's poses among spectators with the learned potential PET-MAD (76 atoms): 489 s on 16 vCPUs (AMD EPYC).", "rev-vdW-DF2 search for a saddle and its ends in our DFT code, with the learned potential PET-MAD choosing the steps (76 atoms): 731 s on 16 vCPUs (AMD EPYC).", "r²SCAN+rVV10 single point on a slab in our DFT code, with a search for lower electronic states, 2 runs (70 to 76 atoms): 121 to 171 s each on 16 vCPUs (AMD EPYC).", "optB88-vdW single point on a slab in our DFT code, with a search for lower electronic states, 2 runs (70 to 76 atoms): 42 to 49 s each on 16 vCPUs (AMD EPYC).", "RPBE single point on a slab in our DFT code, with a search for lower electronic states, 2 runs (70 to 76 atoms): 31 to 37 s each on 16 vCPUs (AMD EPYC).", "rev-vdW-DF2 force constants of an adsorbate by finite differences in our DFT code (76 atoms): 440 s on 16 vCPUs (AMD EPYC)."]}